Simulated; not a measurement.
{"formula": "AsF5", "space_group": "P6_3/mmc", "property": "lattice thermal conductivity", "of": {"temperature_K": 300}, "method": {"name": "the phonons' Boltzmann equation with three-phonon, four-phonon and isotope scattering, and wave-like tunnelling between branches, on forces from r²SCAN+rVV10", "program": "The DFT code, phono3py 4.13 and FourPhonon 1.3, with our own scripts for the force constants", "known_error": "In our tests near 300 K, some in PBEsol, crystals that were too anharmonic for this method or had imaginary modes came out at 0.3 to 4 times the measured value."}, "notes": ["An element's sites are numbered in the order in which the structure lists them.", "Wavevectors q are in the reciprocal axes of the conventional cell.", "The remaining notes are on the crystal's structure and ground state.", "In a crystal of molecules, the gap in r²SCAN+rVV10 was typically 35 to 45% narrower than by G₀W₀ in our tests."], "caution": "Some of these results are doubtful; see the notes after them.", "values": {"conductivity_W_per_m_K": null}, "structure": {"cell": {"a": 5.571, "c": 6.125}, "sites": [["As", "2c", "1/3", "2/3", 0.25], ["F", "4f", "1/3", "2/3", 0.5307], ["F", "6h", 0.1597, 0.3194, 0.25]], "relaxed_in": "r²SCAN+rVV10", "starting_structure": "a measured one from the Crystallography Open Database"}, "ground_state": {"method": "r²SCAN+rVV10", "program": "dft", "energy_above_hull_meV_per_atom": 0, "magnetic_order": "none"}, "notes_on_the_results": {"notes": ["The conductivity isn't settled, since at 300 K the calculated widths of its phonons are on average 63.7% of their frequencies, counting none as over 100%, and we trust this perturbation theory only up to 8%. Without four-phonon scattering, whose calculated rates are unsure once they are so high, the mean width would be 22.5%. The fitted force constants give no imaginary phonon.", "Much of the heat would pass by tunnelling between modes, which this method overestimates in a crystal of weakly bound layers, chains or molecules. The solution itself came to 3.19 W/(m K), as a mean over directions. That and the figures below may be far off, and count as no values. In our tests, crystals that were too anharmonic mostly came out at 0.4 to 0.9 times their measured conductivities, but CuI at 4 times. The force constants were fitted to the forces in 62 randomly displaced supercells, with Born charges found by perturbation theory with r²SCAN.", "By direction, the solution came to 3.10 W/(m K) in the plane of a and b, and 3.37 along c. The lowest isn't settled, since much of it is tunnelling between modes, which this method overestimates across weakly bound layers or chains.", "The heat capacity is 2.30 MJ/(m³ K). In displacements as large as classical thermal motion's, the cubic forces are 15% of the harmonic ones. The strongest bonds set that figure, which says little of a loosely held atom. Over all the modes, most of which carry little heat, the phonons' widths are on average 63.7% of their frequencies, and would be 22.5% without four-phonon scattering. Four-phonon collisions make 83% of the scattering of those that carry the heat.", "Half of the heat is carried by phonons below 348 cm⁻¹, and nine tenths below 388, in a spectrum that reaches 829 and whose widest gap runs from 399 to 611. Half is carried by free paths of over 0.22 nm, in modes that hold 5.5% of the heat capacity. Half is carried by phonons that are faster than 0.85 km/s, and half by those that live longer than 0.31 ps. These medians follow whichever modes still carry the heat, so more scattering can raise them.", "By frequency, in steps of 50 cm⁻¹ from zero, the shares of the heat are 14, 6, 2, 2, 0, 0, 29 and 44%, with 4% above 400. By branch, counted from the lowest at each wavevector, the first 6 carry 4, 8, 1, 0, 1 and 0%, and the other 30 together 86%.", "These are the 8 modes with the largest shares of the heat on this mesh of 729 wavevectors, each with its number of equivalent wavevectors, its frequency, speed and lifetime, and their joint share: branch 25 at q = (1/9, 0, 1/9), ×12, 385 cm⁻¹, 3.0 km/s, 0.50 ps, 6.1%; branch 25 at q = (1/9, 1/9, 1/9), ×12, 379 cm⁻¹, 1.9 km/s, 0.40 ps, 2.0%; branch 18 at q = (1/9, 0, 1/9), ×12, 340 cm⁻¹, 2.0 km/s, 0.29 ps, 1.6%; branch 25 at q = (2/9, 1/9, 2/9), ×24, 383 cm⁻¹, 1.1 km/s, 0.46 ps, 1.4%; branch 2 at q = (1/9, 0, 0), ×6, 12 cm⁻¹, 1.5 km/s, 0.30 ps, 1.1%; branch 23 at q = (2/9, 1/9, 1/9), ×24, 372 cm⁻¹, 0.94 km/s, 0.41 ps, 1.0%; branch 2 at q = (1/9, 0, 1/9), ×12, 16 cm⁻¹, 1.8 km/s, 0.12 ps, 1.0%; branch 25 at q = (1/9, 1/9, 2/9), ×12, 388 cm⁻¹, 1.4 km/s, 0.36 ps, 1.0%. The modes nearest Γ also stand for the longer waves that the mesh misses, so their shares, and those of the lowest frequencies, depend on the mesh. The four-phonon rates are sampled at random, so the lifetime and share of a mode that is scattered mostly that way can be far off.", "It would be the same with one isotope of each element, and the same by relaxation times, which treat every collision as resisting the flow. Tunnelling between modes gives 99% of it, or 3.2 W/(m K), which is left out of the shares of the heat above. In grains of 100 nm, whose walls scatter every phonon, it is 3.19 W/(m K), or 100% as much. That includes 3.2 W/(m K) of tunnelling, which was calculated again with the walls' scattering added to the modes' widths. Of the heat in those grains, tunnelling aside, half is carried below 348 cm⁻¹ and nine tenths below 388, and the lowest three branches carry 13%. Tunnelling isn't calculated again for the mean value with one isotope of each element, but is held at 3.2 W/(m K). No value is given without four-phonon scattering, since it came out over three times as high or unphysical, as can happen where a mode has almost no three-phonon decay on the mesh.", "By the fitted force constants, the lowest optical mode at Γ is 23 cm⁻¹, with 100% of its kinetic energy on F (58% on F1 and 42% on F2); and the lowest mode of the waves that double the cell, at A, is 17 cm⁻¹, moving the atoms mostly perpendicular to c, with 70% of its kinetic energy on F (37% on F2 and 33% on F1) and 30% on As. Under 40 cm⁻¹ the fit can be off by tens of cm⁻¹, and can hide a weak instability. A mode can be low because its atoms are heavy, so these shares needn't show which atom is held most loosely.", "At 300 K its phonons are strongly damped. Heat then also shifts their frequencies, which is left out, and can change the value by a third or more.", "In its harmonic spectrum, by frozen waves, a mode at Γ or on the zone's boundary is too soft, beside the calculation's noise, to be sure of its frequency or that it's real.", "The remaining notes are on the crystal's structure and ground state.", "Its volume ends 11% smaller than in the measured structure from which it began. The calculation leaves out thermal and zero-point expansion.", "Only estimates put some other structures of this formula higher, so one may still be lower. They rest partly on a stored DFT result in the DFT code's r²SCAN+rVV10, and partly on a structure that a learned potential relaxed, and DFT didn't."]}, "run_times": {"this_property": ["Drawing of randomly displaced supercells: 1 s on 4 vCPUs (Intel Xeon).", "r²SCAN+rVV10 single point, 8 runs (36 atoms): from 11 s to 14 s (both of those: 2×2×2 k-mesh) on 4 vCPUs (Intel Xeon), summing to 99 s.", "r²SCAN+rVV10 single point, 58 runs: from 4 s (48 atoms, 6 k-points) to 20 s (48 atoms, 12 k-points) on 16 vCPUs, summing to 8.2 min.", "r²SCAN DFPT permittivity and Born charges with their ground state (12 atoms, 4×4×4 k-mesh, further k-points of its own for the field's response): 16 s on 4 vCPUs (Intel Xeon).", "phono3py and FourPhonon, phonon Boltzmann transport with three-phonon scattering and randomly sampled four-phonon processes, after a fit of force constants to given forces (12 atoms, 729 three-phonon q-points): 2.1 min on 16 vCPUs (Intel Xeon).", "Together these used 2.9 vCPU-hours."]}}